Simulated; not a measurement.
{"formula": "PaOBr", "space_group": "R-3m", "property": "effective masses", "method": {"name": "r²SCAN+rVV10 without spin–orbit coupling or phonons, as the bare bands' conductivity masses, averaged over each edge's carriers at 300 K", "program": "The DFT code and BoltzTraP2 26.3.1"}, "notes": ["A carrier's mass is the harmonic mean over directions.", "The distance to the next band is the least at one k-point, among the states within 0.1 eV of the edge.", "The masses are averaged over magnetic domains.", "The moments are held in their order, which a real crystal may have lost at 300 K. Another order, even of nearly the same energy, can halve or double a heavy mass.", "Values are capped at 50 mₑ. A heavier mass is only rough, and the interpolation's noise can make it far too light.", "The magnetic cell is 4 times as large as the crystal's primitive cell. That folds the bands, so the next band can be the same one, brought from another wavevector.", "In reality an actinide's 5f bands are much changed by spin–orbit coupling and by correlation, which are left out, so the figures for any edge that is made of them are only a rough guide.", "The remaining notes are on the crystal's structure and ground state.", "Few compounds of Pa have been made, so a missing competing phase is likelier than usual.", "A partly filled 5f shell has several states in r²SCAN, and a calculation can end in one that is up to 0.1 eV per atom above the lowest, with another gap and another ranking of the magnetic orders.", "r²SCAN puts the filled 5f levels of protactinium too high and the empty ones too low, so the real gap may be much wider than r²SCAN's, as it was by 1.5 to 2 eV in our tests of three dioxides.", "r²SCAN+rVV10 can choose the wrong magnetic order, or give one to a crystal that really has none."], "caution": "Some of these results are doubtful; see the notes after them.", "values": {"electron_mass_mₑ": 3.6, "electron_masses_by_direction_mₑ": {"in the ab plane": 2.4, "along c": "over 50"}, "electron_density_of_states_mass_mₑ": 6.8, "effective_density_of_conduction_states_at_300_K_per_cm3": 4.5e+20, "distance_to_the_next_conduction_band_of_its_spin_eV": 0.03, "hole_mass_mₑ": 12, "hole_masses_by_direction_mₑ": {"in the ab plane": 8.7, "along c": "over 50"}, "hole_density_of_states_mass_mₑ": 10, "effective_density_of_valence_states_at_300_K_per_cm3": 8.3e+20, "distance_to_the_next_valence_band_of_its_spin_eV": 0.0}, "structure": {"cell": {"a": 3.927, "c": 29.987}, "sites": [["Pa", "6c", 0, 0, 0.2119], ["O", "6c", 0, 0, 0.1321], ["Br", "6c", 0, 0, 0.3856]], "relaxed_in": "r²SCAN+rVV10", "starting_structure": "a calculated one from the Alexandria database"}, "ground_state": {"method": "r²SCAN+rVV10", "program": "dft", "energy_above_hull_meV_per_atom": 12, "magnetic_order": "antiferromagnetic"}, "notes_on_the_results": {"notes": ["Electrons: 2.43 mₑ in the ab plane and 53 along c, with a harmonic mean of 3.56. Their density-of-states mass, with all bands and valleys, is 6.83 mₑ. At the edge's own wavevector, the next band of its spin lies 0.15 eV higher. Among the states within 0.1 eV of the edge, that vertical distance falls to about 0.03 eV.", "Holes: 8.67 mₑ in the ab plane and 85 along c, with a harmonic mean of 12.4. Their density-of-states mass, with all bands and valleys, is 10.3 mₑ. At the edge's own wavevector, the next band of its spin lies 0.14 eV lower. Among the states within 0.1 eV of the edge, that vertical distance falls to zero.", "HSE06 puts a band edge in another valley, so the masses may differ from these.", "The gap of these bands, 0.26 eV, is well under HSE06's, 1.06, so their edges may be other states than the real ones, or have other shapes.", "The remaining notes are on the crystal's structure and ground state.", "Learned potentials relaxed some other structures of this formula and put them higher, and DFT didn't calculate them, so one may still be lower.", "The ground state's moments on protactinium are the spins alone, without the orbital moments that spin–orbit coupling brings. The real moments on protactinium, and their order, may be quite different, or they may vanish.", "In its magnetic order, a distortion strains the crystal by up to 0.5% and shifts atoms by up to 0.06 Å, which is averaged out in the structure that is given."], "on_the_method": {"known_error": "We have no test on magnets or on bands as narrow as its electrons' and holes', whose masses depend strongly on the functional, and whose real carriers often hop as small polarons."}}, "run_times": {"this_property": ["r²SCAN+rVV10 single point with band energies, 6 runs (24 atoms, 80 k-points, spin-polarised): from 47 s (bands at 1 k-point) to 5.1 min (bands at 320 k-points) on 16 vCPUs (Intel Xeon), summing to 15 min.", "BoltzTraP2, band interpolation and Boltzmann transport (24 atoms, 22 bands, 479 irreducible k-points): 11 s on 4 vCPUs (AMD EPYC).", "Together these used 4.0 vCPU-hours."]}}